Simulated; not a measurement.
{"formula": "CoCrS3", "space_group": "P2_1/m", "property": "band gap and magnetic moments under pressure", "method": {"name": "r²SCAN, from cells of slightly less and more volume with the shape and atoms relaxed, at 0 K", "program": "dft", "known_error": "In our tests of r²SCAN on nine mostly stiff crystals without moments, the gap's dE/d ln V was on average 1.0 eV from the measured one and its dE/dP 7 meV per GPa, though a soft crystal's error per GPa can be many times that, and those tests say nothing of a magnet's slopes."}, "notes": ["The remaining notes are on the crystal's structure and ground state.", "r²SCAN can choose the wrong magnetic order, or give one to a crystal that really has none."], "caution": "The crystal's structure or ground state is in some doubt; see the notes after the results.", "structure": {"cell": {"a": 5.876, "b": 3.365, "c": 8.476, "beta": 103.63}, "sites": [["Co", "2e", 0.2352, 0.25, 0.4884], ["Cr", "2e", 0.3565, 0.25, 0.8368], ["S", "2e", 0.5393, 0.25, 0.3567], ["S", "2e", 0.7367, 0.25, 0.0016], ["S", "2e", 0.9747, 0.25, 0.6422]], "relaxed_in": "r²SCAN", "starting_structure": "a calculated one from the Alexandria database"}, "values": {"gap_slope_with_pressure_meV_per_GPa": -52.5, "gap_slope_with_log_volume_eV": 3.82, "least_direct_gap_slope_with_log_volume_eV": 2.06, "log_moment_slope_with_log_volume": 0.35, "hydrostatic_bulk_modulus_GPa": 72.7}, "ground_state": {"method": "r²SCAN", "program": "dft", "energy_above_hull_meV_per_atom": 66, "band_gap_eV": 0.25, "magnetic_order": "ferromagnetic", "kind_of_order_is_decided_in_this_method": false}, "notes_on_the_results": {"notes": ["With 1% less and more volume (steps of 0.01 in ln V), and the shape and atoms relaxed, in the same magnetic order, the pressure changes by +0.74 and −0.71 GPa, which is a bulk modulus of 72.7 GPa. Each 1% of volume changes a by 0.27%, b by 0.20% and c by 0.62%, and the angles too.", "The r²SCAN gap changes by −39 meV when squeezed and by +38 meV when stretched, so dE/d ln V is 3.82 eV and dE/dP is −52.5 meV per GPa.", "The least direct gap changes by −21 meV when squeezed and by +20 meV when stretched, so its dE/d ln V is 2.06 eV and its dE/dP is −28.4 meV per GPa.", "The integral of the spin density's size, which is 0.70 μB per atom, changes by −0.34% when squeezed and by +0.35% when stretched, so d ln m/d ln V is 0.35. The net moment doesn't change.", "The remaining notes are on the crystal's structure and ground state.", "The magnetic order is undecided, since the lowest states are too close to rank with confidence.", "The gap depends on the order: in r²SCAN and on the same k-points, another state, with opposed spins and no net moment, has a gap that is 0.27 eV wider.", "Calculated moments can open a gap as narrow as this crystal's in one that is really a metal, as r²SCAN's do in TaSe₂, though a real gap may also be wider."]}, "run_times": {"this_property": ["r²SCAN relaxation in a fixed cell, 7 runs (10 atoms, 252 k-points, spin-polarised): from 16 s (3 steps) to 35 s (5 steps) on 16 vCPUs (AMD EPYC), summing to 2.9 min.", "r²SCAN single point with band energies, 3 runs (10 atoms, 252 k-points, spin-polarised): from 18 s (bands at 237 k-points) to 20 s (bands at 238 k-points) on 16 vCPUs (AMD EPYC), summing to 56 s.", "Together these used 61 vCPU-minutes."]}}